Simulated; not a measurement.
{"material": "amorphous Si₆₈B₃₂ oxide", "family": "silicate glasses and oxynitrides", "design": {"base": "Si", "second": "B", "second_percent": 32, "third": null, "third_percent": 0, "fourth": null, "fourth_percent": 0, "nitrogen": 0}, "nominal_atomic_percent": {"B": 11.27, "O": 64.79, "Si": 23.94}, "method": "One cell of this glass, which learned potentials quenched from the melt and DFT then relaxed. One cell's values scatter about the glass's. Springs kept the hot anions from pairing. So fast a quench leaves more disorder than a real glass has, and the composition may really crystallise or unmix. VASP then calculated the cells in r²SCAN+rVV10 at one k-point, without spin. A cell counts as relaxed if no force is over 0.15 eV/Å. A learned potential proposes how the ions follow a strain or a field, and directions in which it slides are pinned. That can leave one cell's modulus a fifth too high. The moduli are Voigt's averages, an upper bound. Neighbours are counted within 1.32 times the cation's usual distance to its three nearest anions, and their means are over the cations. The mean bond length averages each kind of bond's median. The formation energy is from the elements' crystals and molecules, whose runs had their own cutoff and k-meshes, with no correction. The electrons' responses are plain r²SCAN's. The spectrum is of independent electrons on a finer mesh, with the empty bands raised by HSE06's shift. Tauc's line is fitted where α is 30,000 to 200,000 per cm, and no gap is given where it ends well below the cells' lowest transitions. The index is at 633 nm, from ε∞ in a finite field, with that spectrum's dispersion.", "check_against_measurements": {"summary": "Against measurements on dense films and bulk glasses of oxides and oxynitrides, this method's mean error, and its root-mean-square error in a change, were: density 1% low and 5% (45 cases); Young's modulus 18% low and 21% (29 cases); index 1% high and 3% (34 cases); dielectric constant κ 3% low and 37% (76 cases); Tauc gap 13% low and 23% (31 cases, and 1 with no value). Over amorphous materials of all sorts, they were 1% high and 2% for 50 bond lengths, and 1% high and 13% for 53 coordination numbers. No formation energy or thermal conductivity was compared.", "properties": {"density": {"bar": "met", "least_change_taken_as_resolved": "12%"}, "Young's modulus": {"bar": "missed, with an error in a change of 21% (23% among films), against a bar of 11% and 64% for predicting no change", "least_change_taken_as_resolved": "26%"}, "refractive index": {"bar": "missed, with an error in a change of 4.1% among films, against a bar of 3.5% and 19% for predicting no change", "least_change_taken_as_resolved": "7%"}, "dielectric constant κ": {"bar": "missed, with an error in a change of 37% (45% among films), against a bar of 15% and 90% for predicting no change", "least_change_taken_as_resolved": "57%"}, "Tauc gap": {"bar": "missed, with an error in a change of 23%, against a bar of 9% and 39% for predicting no change", "least_change_taken_as_resolved": "26%"}, "mean bond length": {"bar": "missed, with an error in a change of 2.7% among films, against a bar of 2% and 22% for predicting no change", "least_change_taken_as_resolved": "4%"}, "mean coordination number": {"bar": "missed, with an error in a change of 13% (15% among films), against a bar of 10% and 69% for predicting no change", "least_change_taken_as_resolved": "17%"}}}, "atoms_in_the_cell": {"B": 12, "O": 66, "Si": 24}, "density_g_per_cm3": 2.209, "youngs_modulus_gpa": 53.452, "mean_coordination": 3.639, "mean_bond_length_angstrom": 1.553, "formation_energy_ev_per_atom": -2.844, "bulk_modulus_gpa": 35.213, "shear_modulus_gpa": 21.432, "failures": [], "structure_from_the_learned_potential": {"cubic_cell_side_angstrom": 11.176, "positions_angstrom": {"B": [[7.329, 9.98, 7.387], [0.898, 2.877, 10.53], [2.591, 6.606, 10.839], [2.503, 5.387, 3.459], [0.015, 5.265, 8.763], [7.1, 2.035, 8.55], [9.126, 5.268, 7.657], [9.177, 5.112, 10.016], [10.336, 8.636, 7.609], [5.522, 6.734, 7.645], [8.239, 2.213, 1.72], [10.534, 3.243, 1.162]], "O": [[6.833, 5.13, 1.982], [4.996, 7.955, 7.902], [5.91, 4.52, 10.811], [5.957, 6.461, 6.396], [8.062, 1.128, 2.527], [0.598, 0.56, 5.833], [3.58, 2.467, 5.001], [3.793, 10.965, 5.173], [8.466, 11.134, 4.912], [8.457, 5.133, 8.857], [3.76, 5.981, 10.565], [1.916, 0.332, 3.486], [7.233, 2.731, 0.977], [8.422, 7.212, 2.219], [6.409, 3.982, 5.613], [9.561, 10.907, 10.508], [6.135, 7.115, 10.936], [1.092, 2.699, 4.363], [8.384, 2.457, 4.779], [7.473, 2.196, 7.248], [6.551, 9.65, 3.913], [10.471, 1.014, 3.617], [10.49, 5.115, 7.608], [3.543, 1.12, 9.737], [6.241, 9.384, 1.27], [10.547, 5.301, 9.98], [1.669, 6.022, 0.482], [7.407, 6.078, 4.317], [11.031, 7.654, 3.04], [10.894, 2.585, 11.172], [4.19, 1.37, 7.253], [9.738, 7.671, 8.063], [6.022, 10.366, 7.56], [5.863, 2.305, 9.04], [1.397, 5.208, 8.712], [11.039, 9.617, 7.131], [2.643, 4.499, 2.42], [8.447, 5.381, 6.508], [5.583, 5.802, 8.627], [1.017, 2.716, 9.182], [1.561, 0.156, 8.222], [8.042, 1.55, 9.419], [1.973, 9.058, 4.161], [1.958, 3.413, 0.052], [9.047, 8.728, 4.215], [7.642, 9.172, 6.335], [9.426, 2.886, 1.84], [2.333, 7.867, 10.388], [1.803, 3.419, 6.758], [10.235, 0.771, 8.083], [1.674, 8.801, 1.585], [2.291, 6.701, 3.197], [3.542, 3.529, 8.682], [11.007, 8.762, 10.809], [3.6, 9.919, 8.64], [8.29, 10.321, 8.277], [8.245, 8.666, 10.812], [4.145, 9.741, 2.902], [9.627, 9.48, 1.696], [5.861, 9.484, 9.93], [0.127, 4.24, 1.688], [5.746, 7.428, 2.814], [5.938, 1.412, 5.256], [8.57, 4.85, 0.023], [2.547, 4.921, 4.737], [1.926, 10.406, 10.67]], "Si": [[2.276, 3.394, 5.217], [5.324, 5.895, 10.221], [9.596, 9.454, 0.065], [2.651, 10.998, 9.35], [8.893, 1.157, 3.932], [9.045, 0.33, 9.092], [7.084, 6.477, 2.809], [1.408, 8.95, 11.173], [2.978, 10.322, 3.914], [4.313, 2.099, 8.689], [7.042, 5.467, 5.743], [7.88, 9.645, 4.816], [0.743, 1.122, 4.311], [1.43, 8.042, 3.0], [1.632, 4.553, 1.158], [4.377, 1.228, 5.662], [9.549, 8.249, 2.769], [5.621, 9.061, 2.733], [1.979, 3.736, 8.319], [7.152, 4.315, 0.628], [7.052, 2.506, 5.712], [0.268, 0.036, 7.309], [6.639, 8.651, 11.056], [5.099, 9.426, 8.516]]}}, "structure_relaxed_by_dft": {"cubic_cell_side_angstrom": 11.182, "positions_angstrom": {"B": [[7.333, 10.009, 7.396], [0.892, 2.869, 10.529], [2.586, 6.612, 10.836], [2.492, 5.392, 3.458], [0.023, 5.273, 8.77], [7.113, 2.049, 8.554], [9.136, 5.257, 7.653], [9.183, 5.101, 10.023], [10.357, 8.639, 7.631], [5.528, 6.75, 7.639], [8.232, 2.199, 1.721], [10.527, 3.237, 1.155]], "O": [[6.84, 5.129, 1.977], [5.016, 7.98, 7.885], [5.907, 4.522, 10.813], [5.965, 6.461, 6.391], [8.055, 1.11, 2.532], [0.603, 0.561, 5.836], [3.578, 2.472, 5.004], [3.787, 10.977, 5.181], [8.467, 11.131, 4.92], [8.468, 5.112, 8.855], [3.76, 5.996, 10.558], [1.912, 0.323, 3.485], [7.225, 2.724, 0.978], [8.424, 7.218, 2.219], [6.414, 3.982, 5.614], [9.563, 10.916, 10.523], [6.14, 7.114, 10.951], [1.083, 2.693, 4.363], [8.388, 2.449, 4.775], [7.48, 2.198, 7.248], [6.56, 9.641, 3.918], [10.471, 0.992, 3.616], [10.506, 5.128, 7.609], [3.541, 1.132, 9.743], [6.236, 9.384, 1.267], [10.554, 5.304, 9.988], [1.666, 6.019, 0.473], [7.417, 6.074, 4.313], [11.039, 7.66, 3.039], [10.888, 2.579, 11.165], [4.19, 1.374, 7.26], [9.772, 7.678, 8.109], [6.023, 10.4, 7.564], [5.871, 2.308, 9.04], [1.409, 5.213, 8.727], [11.035, 9.631, 7.141], [2.633, 4.5, 2.416], [8.455, 5.385, 6.507], [5.588, 5.826, 8.631], [1.022, 2.717, 9.177], [1.575, 0.151, 8.216], [8.066, 1.579, 9.426], [1.977, 9.06, 4.172], [1.951, 3.406, 0.051], [9.052, 8.722, 4.225], [7.643, 9.184, 6.351], [9.424, 2.865, 1.832], [2.32, 7.876, 10.391], [1.806, 3.419, 6.762], [10.254, 0.783, 8.098], [1.68, 8.812, 1.589], [2.293, 6.709, 3.195], [3.553, 3.54, 8.685], [11.009, 8.772, 10.824], [3.612, 9.926, 8.672], [8.294, 10.356, 8.285], [8.254, 8.668, 10.829], [4.148, 9.739, 2.911], [9.625, 9.494, 1.711], [5.885, 9.482, 9.923], [0.117, 4.24, 1.674], [5.75, 7.426, 2.812], [5.94, 1.411, 5.259], [8.568, 4.838, 0.021], [2.525, 4.921, 4.737], [1.917, 10.42, 10.675]], "Si": [[2.267, 3.393, 5.218], [5.324, 5.901, 10.226], [9.599, 9.464, 0.077], [2.654, 11.01, 9.36], [8.893, 1.144, 3.934], [9.059, 0.348, 9.107], [7.089, 6.474, 2.807], [1.405, 8.963, 0.001], [2.981, 10.326, 3.92], [4.32, 2.107, 8.695], [7.05, 5.466, 5.739], [7.884, 9.639, 4.828], [0.738, 1.115, 4.308], [1.433, 8.048, 3.004], [1.626, 4.552, 1.153], [4.379, 1.233, 5.668], [9.554, 8.25, 2.774], [5.625, 9.061, 2.735], [1.987, 3.742, 8.322], [7.148, 4.307, 0.625], [7.057, 2.504, 5.713], [0.273, 0.042, 7.314], [6.648, 8.65, 11.062], [5.11, 9.442, 8.514]]}}, "run_times": ["melt and quench on the learned potential PET-MAD-S 1.6, 6 runs (97 to 102 atoms): 2,838 to 7,536 s each on 4 vCPUs (AMD EPYC, Intel Xeon).", "r²SCAN+rVV10 relaxation in VASP, 6 runs (97 to 102 atoms): 224 to 1,117 s each on 16 vCPUs (AMD EPYC, Intel Xeon).", "r²SCAN response to a field in VASP, 4 runs (97 to 102 atoms): 716 to 1,279 s each on 16 vCPUs (AMD EPYC, Intel Xeon).", "r²SCAN+rVV10 force constants in VASP, 4 runs (97 to 102 atoms): 377 to 779 s each on 16 vCPUs (AMD EPYC, Intel Xeon).", "r²SCAN+rVV10 elastic constants in VASP, 6 runs (97 to 102 atoms): 709 to 1,104 s each on 16 vCPUs (AMD EPYC, Intel Xeon).", "HSE06 levels in VASP, 4 runs (97 to 102 atoms): 144 to 156 s each on 16 vCPUs (AMD EPYC, Intel Xeon).", "r²SCAN optical spectrum in VASP, 4 runs (97 to 102 atoms): 311 to 654 s each on 16 vCPUs (AMD EPYC, Intel Xeon).", "r²SCAN response to a field in VASP (again, by damped steps, as the Born charges had missed their sum rule) (102 atoms): 1,024 s on 16 vCPUs (Intel Xeon)."]}